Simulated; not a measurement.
{"material": "amorphous Ta₀.₉Si₀.₁O₂.₄₅ on Ge", "family": "amorphous insulators on silicon, germanium and other cubic channels", "design": {"channel": "Ge", "host": "Ta", "guest": "Si", "share": 0.1, "nitrogen": 0}, "what": "one cell of amorphous Ta₀.₉Si₀.₁O₂.₄₅", "formula": "Ta26O71Si3", "method": "Quenched from the melt with the learned potential PET-MAD, which also gave the vibrations, and relaxed with its cell in r²SCAN (our DFT code). The gap with vibrations is from one snapshot, so its difference from the gap at rest is noisy. A gap is at Γ. It passes over one filled level for every 20 anions, and up to as many empty ones that are spread over fewer than ten atoms. The optical permittivity is from r²SCAN in VASP.", "check_against_measurements": {"summary": "This method failed its check, against internal photoemission from one group on 12 channels and photoemission from seven groups on silicon. Between channels, a change in the insulator's conduction edge over the channel's valence edge was 0.68 eV off (root mean square), where 0.5 was allowed and predicting no change gives 0.70. A change of insulator was 0.69 eV off for electrons, against 0.64, and 0.87 for holes, against 0.92. Without silica, both were about twice as far off as predicting no change. Against internal photoemission, the conduction edges of insulators other than silica lay 0.5 eV too low on silicon, on average, and 0.5 eV too high on germanium. Barriers for holes were 0.7 eV too high on average, and Al₂O₃'s and HfO₂'s on silicon 0.9 to 2.3 eV too high. Nine of the alloy channels weren't compared, SiGe among them. The channel's gap, which the barrier for electrons subtracts, is unchecked, as are the density, the permittivity and the bonds.", "properties": {}}, "caveats": ["By our own rule, a cell is partly crystallised if its cations' strongest Bragg peak is over half a perfect crystal's. Glassy ones have 0.15 to 0.4 of it, and some lie between.", "The hybrid's gaps of these glasses can miss those of real films by about 2 eV either way. Silica's is 9.9 eV against a measured 8.9 (Afanas'ev and Stesmans, 2000)."], "quench_ps": 13.8, "partly_crystallised": false, "density_g_cm3": 6.653, "optical_permittivity_zz": 3.917, "gap_ev": {"r2scan": 4.014, "hse06": 5.07, "dielectric_dependent_pbe0": 5.885, "dielectric_dependent_pbe0_with_vibrations": 5.632}, "cations": {"Si": {"anions_around": 4.0, "median_bond_angstrom": 1.628}, "Ta": {"anions_around": 5.577, "median_bond_angstrom": 1.944}}, "largest_force_left_ev_angstrom": 0.041, "structure_from_learned_potential": {"lattice_angstrom": [[11.387, 0.0, 0.0], [0.0, 11.387, 0.0], [0.0, 0.0, 11.387]], "sites_fractional": [["Si", 0.1976, 0.2979, 0.985], ["O", 0.104, 0.4101, 0.7018], ["O", 0.7076, 0.4998, 0.923], ["O", 0.4182, 0.1529, 0.8662], ["Ta", 0.5815, 0.5889, 0.0207], ["Ta", 0.6477, 0.384, 0.2121], ["Ta", 0.9582, 0.0044, 0.6426], ["Ta", 0.3223, 0.6936, 0.8679], ["O", 0.9431, 0.9269, 0.2714], ["O", 0.7206, 0.5699, 0.7127], ["O", 0.2149, 0.2368, 0.549], ["Ta", 0.3448, 0.9855, 0.2145], ["O", 0.3894, 0.0899, 0.3312], ["O", 0.1447, 0.3891, 0.3572], ["O", 0.9692, 0.6344, 0.7348], ["Ta", 0.13, 0.4152, 0.2008], ["Ta", 0.0475, 0.5015, 0.8234], ["O", 0.3984, 0.9295, 0.5771], ["Ta", 0.3031, 0.0935, 0.5675], ["O", 0.1772, 0.9846, 0.2552], ["O", 0.7914, 0.0109, 0.6599], ["O", 0.5498, 0.369, 0.81], ["O", 0.463, 0.1421, 0.5527], ["O", 0.5769, 0.2456, 0.2502], ["O", 0.3242, 0.0371, 0.057], ["Ta", 0.9974, 0.6999, 0.5727], ["O", 0.7822, 0.5053, 0.4953], ["O", 0.7565, 0.9957, 0.9624], ["Ta", 0.0786, 0.9373, 0.3813], ["Ta", 0.8051, 0.628, 0.8509], ["Si", 0.6365, 0.9701, 0.2321], ["O", 0.711, 0.8416, 0.2154], ["O", 0.0352, 0.1249, 0.7226], ["O", 0.6678, 0.6874, 0.3816], ["Ta", 0.8102, 0.3464, 0.4738], ["Ta", 0.4842, 0.2851, 0.9347], ["O", 0.5859, 0.9368, 0.7773], ["Ta", 0.3043, 0.0222, 0.8889], ["O", 0.8961, 0.7911, 0.058], ["O", 0.5534, 0.4204, 0.0602], ["Ta", 0.9732, 0.654, 0.1286], ["O", 0.5399, 0.5424, 0.5362], ["O", 0.4678, 0.6507, 0.1314], ["O", 0.1183, 0.6978, 0.1763], ["O", 0.8726, 0.6807, 0.2605], ["O", 0.1869, 0.6066, 0.8356], ["Ta", 0.8732, 0.9373, 0.1271], ["O", 0.9465, 0.6017, 0.9597], ["O", 0.1782, 0.1779, 0.913], ["O", 0.4523, 0.6014, 0.9078], ["O", 0.3731, 0.8724, 0.8469], ["O", 0.7315, 0.2327, 0.8533], ["Ta", 0.3132, 0.6729, 0.1872], ["O", 0.9714, 0.029, 0.4786], ["O", 0.8425, 0.7174, 0.5399], ["Ta", 0.7549, 0.1764, 0.0122], ["Ta", 0.1379, 0.3907, 0.5339], ["O", 0.2464, 0.5098, 0.1464], ["O", 0.9189, 0.1905, 0.9534], ["O", 0.161, 0.2728, 0.1227], ["O", 0.3322, 0.3407, 0.9784], ["O", 0.7956, 0.7836, 0.7833], ["O", 0.6003, 0.7686, 0.6059], ["O", 0.5123, 0.957, 0.1693], ["O", 0.1092, 0.4025, 0.9467], ["O", 0.6821, 0.7044, 0.9488], ["Ta", 0.7227, 0.3821, 0.785], ["O", 0.7836, 0.3755, 0.3105], ["Ta", 0.6832, 0.6341, 0.5422], ["Si", 0.7304, 0.6996, 0.2565], ["O", 0.885, 0.4416, 0.8142], ["Ta", 0.5407, 0.1718, 0.4071], ["O", 0.0291, 0.8565, 0.646], ["Ta", 0.7488, 0.9358, 0.806], ["O", 0.2744, 0.0636, 0.722], ["O", 0.5519, 0.4763, 0.307], ["O", 0.1969, 0.9969, 0.4851], ["Ta", 0.4279, 0.48, 0.431], ["O", 0.9914, 0.017, 0.0571], ["O", 0.7477, 0.3347, 0.6352], ["O", 0.2873, 0.464, 0.5295], ["O", 0.6161, 0.0214, 0.3613], ["O", 0.335, 0.822, 0.2548], ["O", 0.4406, 0.3182, 0.417], ["O", 0.9699, 0.3238, 0.4999], ["O", 0.7421, 0.0539, 0.1672], ["O", 0.6911, 0.5986, 0.1606], ["O", 0.3464, 0.5921, 0.3334], ["Ta", 0.0279, 0.081, 0.8942], ["O", 0.9871, 0.4869, 0.1664], ["O", 0.0713, 0.7833, 0.4342], ["Ta", 0.4753, 0.8434, 0.6832], ["O", 0.0612, 0.5559, 0.526], ["O", 0.7678, 0.3109, 0.0971], ["O", 0.5849, 0.1856, 0.0195], ["O", 0.1526, 0.9606, 0.8991], ["O", 0.2878, 0.7342, 0.0232], ["O", 0.6879, 0.2247, 0.4586], ["O", 0.9272, 0.9668, 0.8245], ["O", 0.3802, 0.7088, 0.7059]]}, "structure_after_r2scan": {"lattice_angstrom": [[11.095, 0.032, 0.036], [0.032, 11.365, 0.122], [0.036, 0.122, 11.73]], "sites_fractional": [["Si", 0.205, 0.2962, 0.9842], ["O", 0.1065, 0.4128, 0.6972], ["O", 0.6994, 0.5037, 0.9142], ["O", 0.4296, 0.1445, 0.8608], ["Ta", 0.588, 0.5894, 0.0276], ["Ta", 0.6616, 0.3824, 0.2143], ["Ta", 0.9524, 0.0028, 0.6429], ["Ta", 0.323, 0.6907, 0.875], ["O", 0.9457, 0.9382, 0.2704], ["O", 0.7146, 0.5692, 0.7076], ["O", 0.217, 0.2411, 0.5577], ["Ta", 0.343, 0.9887, 0.2085], ["O", 0.3949, 0.0958, 0.3141], ["O", 0.1448, 0.3865, 0.3582], ["O", 0.9727, 0.6329, 0.7303], ["Ta", 0.1354, 0.4079, 0.2031], ["Ta", 0.0496, 0.4958, 0.8184], ["O", 0.3825, 0.9241, 0.5882], ["Ta", 0.2982, 0.0939, 0.5785], ["O", 0.1762, 0.9942, 0.2636], ["O", 0.7826, 0.0097, 0.6679], ["O", 0.5317, 0.3815, 0.7903], ["O", 0.4602, 0.1319, 0.5456], ["O", 0.588, 0.2457, 0.2547], ["O", 0.3228, 0.0353, 0.0536], ["Ta", 0.0003, 0.7017, 0.5742], ["O", 0.7811, 0.5011, 0.4998], ["O", 0.748, 0.997, 0.9597], ["Ta", 0.0746, 0.9452, 0.3866], ["Ta", 0.8088, 0.6258, 0.8522], ["Si", 0.6364, 0.9646, 0.2337], ["O", 0.7166, 0.8388, 0.2172], ["O", 0.0331, 0.1247, 0.7157], ["O", 0.6732, 0.6842, 0.3804], ["Ta", 0.8096, 0.3422, 0.4785], ["Ta", 0.4977, 0.2745, 0.9204], ["O", 0.5796, 0.926, 0.7807], ["Ta", 0.299, 0.0184, 0.891], ["O", 0.9128, 0.8019, 0.0617], ["O", 0.5699, 0.4243, 0.069], ["Ta", 0.9762, 0.6532, 0.1246], ["O", 0.5381, 0.5418, 0.5314], ["O", 0.4738, 0.6563, 0.1332], ["O", 0.1226, 0.6948, 0.175], ["O", 0.8834, 0.6808, 0.259], ["O", 0.186, 0.6052, 0.8401], ["Ta", 0.8777, 0.9444, 0.1291], ["O", 0.9459, 0.6077, 0.9576], ["O", 0.1774, 0.1792, 0.9121], ["O", 0.4577, 0.6012, 0.9181], ["O", 0.3636, 0.8677, 0.8482], ["O", 0.687, 0.2591, 0.8771], ["Ta", 0.3141, 0.6737, 0.1871], ["O", 0.9576, 0.0272, 0.4825], ["O", 0.8424, 0.7201, 0.5407], ["Ta", 0.7472, 0.1733, 0.0139], ["Ta", 0.1385, 0.3936, 0.5306], ["O", 0.2539, 0.5044, 0.152], ["O", 0.8955, 0.1959, 0.9141], ["O", 0.1687, 0.2712, 0.1187], ["O", 0.3453, 0.3322, 0.9743], ["O", 0.7937, 0.7799, 0.7801], ["O", 0.5972, 0.7704, 0.5972], ["O", 0.5117, 0.9478, 0.171], ["O", 0.1142, 0.3987, 0.9403], ["O", 0.6969, 0.7052, 0.9581], ["Ta", 0.703, 0.3989, 0.7724], ["O", 0.796, 0.3739, 0.3172], ["Ta", 0.6826, 0.6349, 0.5392], ["Si", 0.7372, 0.6972, 0.2582], ["O", 0.8814, 0.4473, 0.816], ["Ta", 0.538, 0.168, 0.4017], ["O", 0.0302, 0.8568, 0.6472], ["Ta", 0.746, 0.9312, 0.8115], ["O", 0.2703, 0.0645, 0.7308], ["O", 0.5611, 0.4726, 0.3079], ["O", 0.191, 0.01, 0.488], ["Ta", 0.432, 0.4789, 0.424], ["O", 0.9737, 0.0481, 0.0519], ["O", 0.7522, 0.3268, 0.6425], ["O", 0.2899, 0.466, 0.5237], ["O", 0.6184, 0.0172, 0.3582], ["O", 0.3285, 0.8234, 0.2491], ["O", 0.4392, 0.315, 0.4129], ["O", 0.9725, 0.3178, 0.5043], ["O", 0.7369, 0.05, 0.1637], ["O", 0.7024, 0.5977, 0.1644], ["O", 0.3493, 0.5933, 0.3309], ["Ta", 0.02, 0.0916, 0.8824], ["O", 0.9937, 0.4848, 0.1596], ["O", 0.0746, 0.7901, 0.4377], ["Ta", 0.4728, 0.8375, 0.6841], ["O", 0.0608, 0.5577, 0.5249], ["O", 0.7817, 0.2943, 0.1067], ["O", 0.5755, 0.181, 0.0362], ["O", 0.1434, 0.9636, 0.9077], ["O", 0.288, 0.7304, 0.0249], ["O", 0.686, 0.2223, 0.4612], ["O", 0.927, 0.9651, 0.8237], ["O", 0.3866, 0.7002, 0.7166]]}, "run_times": ["r²SCAN and HSE06 on the channel's crystal in our DFT code (8 atoms): 44 s on 16 vCPUs (Intel Xeon).", "melt, quench and vibrations of the glass with PET-MAD, 6 runs (100 atoms): 1,555 to 1,980 s each on 4 vCPUs (AMD EPYC).", "r²SCAN relaxation of the glass in our DFT code, 6 runs (100 atoms): 198 to 371 s each on 16 vCPUs (AMD EPYC, Intel Xeon).", "levels of the glass in our DFT code, once with HSE06 and twice with dielectric-dependent PBE0, 6 runs (100 atoms): 230 to 503 s each on 16 vCPUs (AMD EPYC, Intel Xeon).", "melt and quench of the insulator on the channel with PET-MAD, 10 runs (228 atoms): 847 to 4,644 s each on 16 vCPUs (AMD EPYC, Intel Xeon).", "r²SCAN relaxation of the stack in our DFT code, 10 runs (228 atoms): 261 to 422 s each on 16 vCPUs (AMD EPYC, Intel Xeon)."]}